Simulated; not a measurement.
{"formula": "KTbP4O12", "space_group": "P2_1", "property": "band gap under pressure", "method": {"name": "r²SCAN, from cells of slightly less and more volume with the shape and atoms relaxed, at 0 K", "program": "our DFT code", "known_error": "In our tests of r²SCAN on nine mostly stiff crystals without moments, the gap's dE/d ln V was on average 1.0 eV from the measured one and its dE/dP 7 meV per GPa, though a soft crystal's error per GPa can be many times that; none of those tests used our PAW files with 4f in the core."}, "notes": ["With 4f held in the core, the band edges are those of the other electrons, and the real crystal may have a 4f level between them.", "The remaining notes are on the crystal's structure and ground state.", "Tb is calculated as trivalent, with its 4f electrons held in the core, so their moment and levels are left out. Its PAW file is pslibrary's, regenerated with an added f projector that was set by agreement with VASP.", "Tb's filled 4f level can really lie above the anions' bands, and narrow the gap greatly.", "The gap in r²SCAN is usually too narrow, unless a real 4f level lies inside it."], "structure": {"cell": {"a": 7.245, "b": 8.323, "c": 7.88, "beta": 91.68}, "sites": [["K", "2a", 0.2326, -0.0015, 0.2802], ["Tb", "2a", 0.2631, 0.3131, 0.757], ["P", "2a", 0.0637, 0.9377, 0.9044], ["P", "2a", 0.1158, 0.5656, 0.4006], ["P", "2a", 0.4009, 0.7304, 0.9022], ["P", "2a", 0.4978, 0.4637, 0.3803], ["O", "2a", 0.0264, 0.7205, 0.3529], ["O", "2a", 0.0363, 0.4254, 0.279], ["O", "2a", 0.074, 0.4097, 0.962], ["O", "2a", 0.1106, 0.509, 0.5791], ["O", "2a", 0.1805, 0.0835, 0.9274], ["O", "2a", 0.1886, 0.7804, 0.8895], ["O", "2a", 0.3243, 0.577, 0.3423], ["O", "2a", 0.3334, 0.0659, 0.615], ["O", "2a", 0.4136, 0.5678, 0.8261], ["O", "2a", 0.4655, 0.363, 0.533], ["O", "2a", 0.4739, 0.7594, 0.0782], ["O", "2a", 0.4903, 0.3551, 0.214]], "relaxed_in": "r²SCAN", "starting_structure": "a calculated one from the Materials Project"}, "values": {"gap_slope_with_pressure_meV_per_GPa": 66.0, "gap_slope_with_log_volume_eV": -3.62, "least_direct_gap_slope_with_log_volume_eV": -3.07, "hydrostatic_bulk_modulus_GPa": 54.9}, "ground_state": {"method": "r²SCAN", "program": "our DFT code", "energy_above_hull_meV_per_atom": 0, "band_gap_eV": 6.24, "magnetic_order_without_4f_moments": "none"}, "notes_on_the_results": {"notes": ["With 2% less and more volume (steps of 0.02 in ln V), and the shape and atoms relaxed, the pressure changes by +1.15 and −1.05 GPa, which is a bulk modulus of 54.9 GPa. Each 1% of volume changes a by 0.36%, b by 0.41% and c by 0.22%, and the angles too.", "The r²SCAN gap changes by +72 meV when squeezed and by −73 meV when stretched, so dE/d ln V is −3.62 eV and dE/dP is 66.0 meV per GPa.", "The least direct gap changes by +63 meV when squeezed and by −60 meV when stretched, so its dE/d ln V is −3.07 eV and its dE/dP is 55.9 meV per GPa."]}, "run_times": {"this_property": ["Our DFT code, r²SCAN relaxation in a fixed cell, 7 runs (36 atoms, 90 k-points): from 33 s (3 steps) to 2.1 min (8 steps) on 16 vCPUs (AMD EPYC), summing to 10 min.", "Our DFT code, r²SCAN single point with band energies, 3 runs (36 atoms, 24 k-points, bands at 37 k-points): 25 to 30 s each on 16 vCPUs (AMD EPYC), summing to 80 s.", "Together these used 3.1 vCPU-hours."]}}